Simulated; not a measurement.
{"formula": "AgCdAlTe3", "space_group": "Cm", "property": "Seebeck coefficient against doping and temperature", "of": {"carriers": "electrons"}, "method": {"name": "Boltzmann equation at a constant relaxation time, on HSE06's bands with spin–orbit coupling, as our own script fitted them to its levels and r²SCAN's", "program": "The DFT code and BoltzTraP2 26.3.1", "known_error": "In our tests on 16 doped crystals with gaps under 1 eV in r²SCAN, it missed 66 measured coefficients by 20 μV/K in the median, and nine in ten by under 70."}, "notes": ["BoltzTraP2 interpolated the bands from 531 k-points that symmetry leaves distinct, and misses further points near the edges by about 1 meV.", "Each mass is that of one parabolic band with as many electrons and the same conductivity or Seebeck coefficient.", "The values without an axis are for grains of all orientations side by side. In so low a symmetry the axes are the conductivity's principal ones, which are found anew at each doping and temperature.", "While one sign of carrier conducts, the coefficient depends on how the relaxation time changes with energy, and not on its length. The second set of values has scattering in proportion to the density of states, which in doped crystals missed measurements by more, nearly always falling short, and sometimes had the wrong sign.", "Doping only moves the Fermi level in the static crystal's bands, which is crude at 10²¹ per cm³. Phonon drag and polarons are left out, and whether the crystal can be so doped or so heated isn't calculated.", "The remaining notes are on the crystal's structure and ground state.", "r²SCAN+rVV10 puts Cu's and Ag's filled d levels too high, so such a compound's gap is typically 0.6 to 1.1 eV too narrow, and can close."], "caution": "Some of these results are doubtful; see the notes after them.", "structure": {"cell": {"a": 14.828, "b": 4.427, "c": 6.434, "beta": 115.74}, "sites": [["Ag", "2a", 0, 0, 0], ["Cd", "2a", 0.3283, 0, 0.3257], ["Al", "2a", 0.6595, 0, 0.6421], ["Te", "2a", 0.1602, 0, 0.8833], ["Te", "2a", 0.5014, 0, 0.2558], ["Te", "2a", 0.8242, 0, 0.5899]], "relaxed_in": "r²SCAN+rVV10", "starting_structure": "a calculated one, made by putting other elements into a structure from the Materials Project or the Crystallography Open Database and relaxing it with the learned potential PET-OMat"}, "values": {"net_doping_per_cm3": [1e+18, 1e+19, 1e+20, 1e+21], "seebeck_coefficient_microvolt_per_K": {"300 K": [-245, -91, -66, null], "600 K": [-353, -182, -123, null], "900 K": [-460, -280, -173, null]}, "seebeck_coefficient_with_scattering_by_density_of_states_microvolt_per_K": {"300 K": [-191, -48, 40, null], "600 K": [-276, -99, 25, null], "900 K": [-341, -154, -12, null]}, "seebeck_coefficient_by_axis_microvolt_per_K": {"best conducting": {"300 K": [-248, -95, -83, null], "600 K": [-368, -202, -154, null], "900 K": [-498, -320, -208, null]}, "second": {"300 K": [-244, -89, -43, null], "600 K": [-343, -168, -80, null], "900 K": [-425, -241, -115, null]}, "third": {"300 K": [-241, -85, -40, null], "600 K": [-335, -159, -70, null], "900 K": [-413, -228, -102, null]}}, "conductivity_over_relaxation_time_1e18_per_ohm_m_s": {"300 K": [0.19, 1.7, 11, null], "600 K": [0.16, 1.5, 9.9, null], "900 K": [0.13, 1.2, 9.1, null]}, "conductivity_over_relaxation_time_by_axis_1e18_per_ohm_m_s": {"best conducting": {"300 K": [0.24, 2.2, 18, null], "600 K": [0.22, 2.1, 18, null], "900 K": [0.2, 1.9, 18, null]}, "second": {"300 K": [0.17, 1.5, 7.7, null], "600 K": [0.14, 1.3, 6.7, null], "900 K": [0.1, 0.93, 5.5, null]}, "third": {"300 K": [0.15, 1.3, 5.9, null], "600 K": [0.13, 1.1, 5.1, null], "900 K": [0.087, 0.77, 4.2, null]}}, "undoped_seebeck_coefficient_microvolt_per_K": {"600 K": -519, "900 K": -336}, "undoped_seebeck_coefficient_with_scattering_by_density_of_states_microvolt_per_K": {"600 K": -995, "900 K": -660}, "undoped_seebeck_coefficient_by_axis_microvolt_per_K": {"best conducting": {"600 K": -226, "900 K": -183}, "second": {"600 K": -694, "900 K": -429}, "third": {"600 K": -1059, "900 K": -732}}, "undoped_conductivity_over_relaxation_time_1e18_per_ohm_m_s": {"600 K": 2.3e-05, "900 K": 0.0024}, "undoped_conductivity_over_relaxation_time_by_axis_1e18_per_ohm_m_s": {"best conducting": {"600 K": 3.7e-05, "900 K": 0.0042}, "second": {"600 K": 1.9e-05, "900 K": 0.0017}, "third": {"600 K": 1.4e-05, "900 K": 0.0012}}, "undoped_carriers_of_each_sign_per_cm3": {"600 K": 110000000000000.0, "900 K": 1.3e+16}, "fermi_level_above_the_conduction_band_bottom_eV": {"300 K": [0.0, 0.11, 0.32, null], "600 K": [-0.07, 0.07, 0.29, null], "900 K": [-0.19, 0.01, 0.24, null]}, "conductivity_mass_in_electron_masses": {"300 K": [0.15, 0.17, 0.27, null], "600 K": [0.17, 0.19, 0.29, null], "900 K": [0.22, 0.23, 0.31, null]}, "seebeck_mass_in_electron_masses": {"300 K": [0.14, 0.15, 0.48, null], "600 K": [0.17, 0.19, 0.5, null], "900 K": [0.26, 0.29, 0.54, null]}, "highest_power_factor_over_relaxation_time_1e10_W_per_m_K2_s": {"300 K": 8.9, "600 K": 24, "900 K": 39}, "doping_at_that_power_factor_per_cm3": {"300 K": 4e+20, "600 K": 4e+20, "900 K": 4e+20}, "seebeck_coefficient_at_that_power_factor_microvolt_per_K": {"300 K": -56, "600 K": -94, "900 K": -121}, "with_a_coefficient_of_at_least_100_microvolt_per_K": {"highest_power_factor_over_relaxation_time_1e10_W_per_m_K2_s": {"300 K": 1.5, "600 K": 24}, "doping_at_that_power_factor_per_cm3": {"300 K": 4e+18, "600 K": 3e+20}, "seebeck_coefficient_at_that_power_factor_microvolt_per_K": {"300 K": -135, "600 K": -101}}, "gap_of_these_bands_eV": 1.22}, "ground_state": {"method": "r²SCAN+rVV10", "program": "dft", "energy_above_hull_meV_per_atom": 20, "magnetic_order": "none"}, "notes_on_the_results": {"notes": ["The bands are r²SCAN's, corrected by a fit to HSE06's own levels at 43 k-points. Near the edges the fit misses a point that is left out of it by about 2 meV, on average.", "The bands have a gap of 1.22 eV, against a gap of 0.88 eV in r²SCAN with spin–orbit coupling.", "Within 0.3 eV of their bottom, the conduction bands have minima at Γ (one valley) and at a point near k = (0.69, 0, 0.29) (2 valleys, 0.28 eV higher). Here k is in the reciprocal axes of the conventional cell. Valleys with a barrier of under 15 meV between them count as one.", "The undoped values hang on the gap, and the coefficient above all on the assumption that electrons and holes have the same relaxation time. At 600 and 900 K they hold only for a perfect crystal, since a real one's defects can outnumber so few carriers. At 600 K the coefficient can be tens of μV/K off, since the sums count no state over 18 kT from the Fermi level. At 300 K the gap is too wide for the sums to give them.", "A null Seebeck coefficient at one doping is where the Fermi level would lie over 0.5 eV beyond the gap, which wasn't calculated.", "The highest power factor is sought among the dopings of 10¹⁷ to 10²¹ per cm³ that give the coefficient the carriers' own sign, and leave the Fermi level within 0.5 eV of the gap. At 300 and 600 K its coefficient is under 100 μV/K in size, so the carriers' own conduction of heat would leave a poor thermoelectric."]}, "run_times": {"this_property": ["r²SCAN single point, 2 runs (6 atoms): 5 s (48 k-points) and 29 s (192 k-points) on 4 vCPUs.", "r²SCAN single point with band energies (6 atoms, 135 k-points, bands at 164 k-points): 17 s on 16 vCPUs (Intel Xeon).", "r²SCAN single point with band energies (6 atoms, 135 k-points, bands at 21 k-points): 22 s on 4 vCPUs (Intel Xeon Platinum 8488C).", "r²SCAN+SOC single point with band energies, 7 runs (6 atoms, 120 k-points): from 20 s (bands at 9 k-points) to 47 s (bands at 153 k-points) on 16 vCPUs (AMD EPYC), summing to 4.2 min.", "Gaussian-process model of a hybrid's correction to the bands, 3 runs: 2 to 3 s each on 4 vCPUs (AMD EPYC), summing to 8 s.", "HSE06+SOC single point with band energies, 2 runs (6 atoms, 30 k-points, light settings): 2.2 min (bands at 13 k-points) and 2.7 min (bands at 18 k-points) on 16 vCPUs (AMD EPYC).", "BoltzTraP2, band interpolation and Boltzmann transport (6 atoms, 10 bands, 531 irreducible k-points): 29 s on 4 vCPUs (AMD EPYC).", "BoltzTraP2, band interpolation and search for valleys (6 atoms, 10 bands, 531 irreducible k-points): 23 s on 4 vCPUs (AMD EPYC).", "Together these used 2.6 vCPU-hours."]}}